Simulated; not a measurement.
{"formula": "C10H6N2O4S", "space_group": "P-1", "property": "electric field gradients and quadrupole couplings", "method": {"name": "r²SCAN+rVV10", "program": "dft", "known_error": "In our tests on 74 crystals, 83 quadrupole couplings of various elements lay typically 10% from the measured ones, and within 25% four times in five, though small ones can be far off."}, "notes": ["The gradients are for atoms at rest. Vzz is the tensor's principal value of largest size. A coupling is the size of eQVzz/h, for the isotope's tabulated quadrupole moment Q (Stone, IAEA, INDC(NDS)-0833, 2021). A site's number counts its element's sites in the structure's order.", "Our tests had no ²H, and no ¹⁴N in a molecule. Where water or a CH₃, NH₃ or NH₄ group turns, a measured coupling is an average, and can be far smaller."], "caution": "Some of these results are doubtful; see the notes after them.", "values": {"sites": {"C1": {"Vzz_1e21_V_per_m2": 3.61, "asymmetry": 0.13}, "C2": {"Vzz_1e21_V_per_m2": 3.18, "asymmetry": 0.27}, "C3": {"Vzz_1e21_V_per_m2": 2.55, "asymmetry": 0.28}, "C4": {"Vzz_1e21_V_per_m2": 3.12, "asymmetry": 0.08}, "C5": {"Vzz_1e21_V_per_m2": -2.07, "asymmetry": 0.41}, "C6": {"Vzz_1e21_V_per_m2": 3.29, "asymmetry": 0.14}, "C7": {"Vzz_1e21_V_per_m2": 3.46, "asymmetry": 0.23}, "C8": {"Vzz_1e21_V_per_m2": 3.31, "asymmetry": 0.56}, "C9": {"Vzz_1e21_V_per_m2": -3.07, "asymmetry": 0.63}, "C10": {"Vzz_1e21_V_per_m2": 2.54, "asymmetry": 0.73}, "H1": {"Vzz_1e21_V_per_m2": 2.65, "asymmetry": 0.07, "isotope": "2H", "quadrupole_coupling_size_MHz": 0.183, "highest_NQR_line_MHz": 0.141}, "H2": {"Vzz_1e21_V_per_m2": 2.83, "asymmetry": 0.05, "isotope": "2H", "quadrupole_coupling_size_MHz": 0.196, "highest_NQR_line_MHz": 0.15}, "H3": {"Vzz_1e21_V_per_m2": 2.83, "asymmetry": 0.06, "isotope": "2H", "quadrupole_coupling_size_MHz": 0.196, "highest_NQR_line_MHz": 0.15}, "H4": {"Vzz_1e21_V_per_m2": 2.8, "asymmetry": 0.05, "isotope": "2H", "quadrupole_coupling_size_MHz": 0.194, "highest_NQR_line_MHz": 0.148}, "H5": {"Vzz_1e21_V_per_m2": 2.84, "asymmetry": 0.04, "isotope": "2H", "quadrupole_coupling_size_MHz": 0.196, "highest_NQR_line_MHz": 0.149}, "H6": {"Vzz_1e21_V_per_m2": 2.64, "asymmetry": 0.19, "isotope": "2H", "quadrupole_coupling_size_MHz": 0.183, "highest_NQR_line_MHz": 0.146}, "O1": {"Vzz_1e21_V_per_m2": -13.9, "asymmetry": 0.3, "isotope": "17O", "quadrupole_coupling_size_MHz": 8.61, "highest_NQR_line_MHz": 2.54}, "O2": {"Vzz_1e21_V_per_m2": -13.7, "asymmetry": 0.17, "isotope": "17O", "quadrupole_coupling_size_MHz": 8.5, "highest_NQR_line_MHz": 2.54}, "O3": {"Vzz_1e21_V_per_m2": -22.4, "asymmetry": 0.63, "isotope": "17O", "quadrupole_coupling_size_MHz": 13.9, "highest_NQR_line_MHz": 3.9}, "O4": {"Vzz_1e21_V_per_m2": -22.0, "asymmetry": 0.69, "isotope": "17O", "quadrupole_coupling_size_MHz": 13.6, "highest_NQR_line_MHz": 3.8}, "N1": {"Vzz_1e21_V_per_m2": -2.42, "asymmetry": 0.1, "Vzz_axis": "at 60° to its shortest bond (to O)", "isotope": "14N", "quadrupole_coupling_size_MHz": 1.19, "highest_NQR_line_MHz": 0.925}, "N2": {"Vzz_1e21_V_per_m2": -5.6, "asymmetry": 0.42, "Vzz_axis": "at 88° to the line to its nearest atom, an H", "isotope": "14N", "quadrupole_coupling_size_MHz": 2.77, "highest_NQR_line_MHz": 2.36}, "S": {"Vzz_1e21_V_per_m2": -18.6, "asymmetry": 0.93, "isotope": "33S", "quadrupole_coupling_size_MHz": 31.3, "highest_NQR_line_MHz": 17.7}}}, "structure": {"cell": {"a": 4.792, "b": 10.806, "c": 10.6, "alpha": 116.05, "beta": 101.46, "gamma": 93.84}, "sites": [["C", "2i", 0.0111, 0.1732, 0.3648], ["C", "2i", 0.0184, 0.0781, 0.8185], ["C", "2i", 0.0891, 0.0702, 0.2458], ["C", "2i", 0.1116, 0.3143, 0.4153], ["C", "2i", 0.1982, 0.1493, 0.7805], ["C", "2i", 0.2791, 0.1133, 0.1822], ["C", "2i", 0.293, 0.3571, 0.3494], ["C", "2i", 0.3007, 0.3015, 0.8749], ["C", "2i", 0.378, 0.2547, 0.2358], ["C", "2i", 0.4344, 0.7388, 0.2988], ["H", "2i", 0.0488, 0.8561, 0.0847], ["H", "2i", 0.0466, 0.3909, 0.507], ["H", "2i", 0.1317, 0.8543, 0.5808], ["H", "2i", 0.349, 0.0369, 0.0925], ["H", "2i", 0.3658, 0.4663, 0.3828], ["H", "2i", 0.3863, 0.546, 0.1128], ["O", "2i", 0.2174, 0.3728, 0.9821], ["O", "2i", 0.2685, 0.7117, 0.359], ["O", "2i", 0.3118, 0.5777, 0.7723], ["O", "2i", 0.3499, 0.7933, 0.9316], ["N", "2i", 0.4145, 0.702, 0.8273], ["N", "2i", 0.4932, 0.6485, 0.1721], ["S", "2i", 0.3554, 0.0909, 0.6345]], "relaxed_in": "r²SCAN+rVV10", "starting_structure": "a measured one from the Crystallography Open Database"}, "ground_state": {"method": "r²SCAN+rVV10", "program": "dft", "energy_above_hull_meV_per_atom": 351, "magnetic_order": "none"}, "notes_on_the_results": {"notes": ["By Löwdin's projections, N1's p orbital along the axis of Vzz holds 1.13 electrons, and the two across it 1.06 each on average; N2's p orbital along the axis of Vzz holds 1.53 electrons, and the two across it 1.25 each on average. These counts move charge from anions to cations, so they compare only between sites with like neighbours, and to about 0.03 electron. In our tests such counts followed large changes of a gradient, but not always those of about 10%.", "Where the asymmetry is near 1, Vzz's sign and axis say little.", "The remaining notes are on the crystal's structure and ground state.", "Its volume ends 6% smaller than in the measured structure from which it began. The calculation leaves out thermal and zero-point expansion.", "In our tests on crystals of molecules, so narrow a gap in r²SCAN+rVV10 was typically 25 to 40% narrower than HSE06's, which may itself be too narrow."]}, "run_times": {"this_property": ["r²SCAN+rVV10 single point with electric field gradients (46 atoms, 96 k-points): 22 s on 16 vCPUs (AMD EPYC).", "r²SCAN+rVV10 single point (46 atoms, 96 k-points): 41 s on 16 vCPUs (AMD EPYC).", "Together these used 17 vCPU-minutes."]}}